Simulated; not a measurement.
{"formula": "AgBiP2Se6", "space_group": "R-3", "property": "relaxed structure and ground state", "method": {"name": "r²SCAN0", "program": "dft", "in_general": "The crystal is relaxed with density functional theory in a plane-wave PAW code, using r²SCAN0, a hybrid of r²SCAN with a quarter of exact exchange, with spin. DFT starts from a learned potential's guess (PET-MAD or PET-OMat) where that lies near the starting structure, and from the starting structure too where the guess goes far. A few collinear magnetic orders are tried wherever a moment survives, and the relaxation keeps the starting symmetry unless such an order lowers it. All this is at 0 K, for perfectly ordered crystals, without zero-point energy, spin–orbit coupling, a Hubbard U or long-range dispersion forces. Here r²SCAN relaxes each crystal first and searches its magnetic orders. r²SCAN0 then relaxes it again on a coarser k-mesh, and its energy is corrected to the usual mesh by the change that r²SCAN shows between the two. In HSE06, where we tested it, that leaves an error of about 2 meV per atom in an insulator, and up to 20 in a metal. Where both functionals give a crystal no moments and a gap of over 0.15 eV, and r²SCAN shows that the coarser mesh displaces its structure, that is corrected in the same way.", "caveats": ["Here k is in the reciprocal axes of the conventional cell. r²SCAN0 is meant for wide gaps. In our tests, those that it put under 5 eV were 0.8 eV too wide on average.", "Spin–orbit coupling, which is left out, may narrow this gap. In our tests on 266 insulators with bismuth, pooled over methods from PBE and r²SCAN to hybrids and G₀W₀, it took 0.45 eV off the gap in the median, and up to 1.7."]}, "structure": {"cell": {"a": 6.693, "c": 42.01}, "sites": [["Ag", "6c", 0, 0, 0.0913], ["Bi", "6c", 0, 0, 0.4133], ["P", "6c", 0, 0, 0.2238], ["P", "6c", 0, 0, 0.2772], ["Se", "18f", -0.0077, 0.3644, 0.6253], ["Se", "18f", 0.0149, 0.6479, 0.8741]], "relaxed_in": "r²SCAN0", "starting_structure": "a measured one from the Crystallography Open Database", "before_relaxation": {"space_group": "R-3", "cell": {"a": 6.652, "c": 39.615}, "sites": [["Ag", "6c", 0, 0, 0.0944], ["Bi", "6c", 0, 0, 0.412], ["P", "6c", 0, 0, 0.2221], ["P", "6c", 0, 0, 0.279], ["Se", "18f", 0.0012, 0.3761, 0.6278], ["Se", "18f", 0.0098, 0.6437, 0.8712]]}}, "values": {"volume_Å3_per_atom": 27.16, "density_g_per_cm3": 5.21, "formation_energy_eV_per_atom": -0.28, "band_gap_eV": 3.1, "least_direct_gap_eV": 3.13, "magnetic_order": "none"}, "measured": ["Measured at an unlisted temperature: a = 6.652 Å and c = 39.615 Å (Gave et al., Inorganic Chemistry, 2005; COD 4327327). The relaxed volume is 7.4% larger. In the measured cell, the relaxed fractional coordinates put every atom within 0.13 Å of its measured place."], "notes_on_the_results": {"notes": ["Relaxed AgBiP₂Se₆: space group R-3, 20 atoms in the primitive cell, 27.16 Å³ per atom, 5.21 g/cm³", "Neighbours: Ag has 6 Se (3 at 2.81 and 3 at 3.02 Å) [AgSe₆ octahedron, angles 77 to 97°]. Bi has 6 Se at 2.95 Å [BiSe₆ octahedron, angles 82 to 96°]. P1 has 3 Se at 2.18 Å and 1 P at 2.24 Å. P2 has 3 Se at 2.17 Å and 1 P at 2.24 Å. Se1 has 1 P at 2.17 Å, 1 Bi at 2.95 Å and 1 Ag at 3.02 Å. Se2 has 1 P at 2.18 Å, 1 Ag at 2.81 Å and 1 Bi at 2.95 Å. The shortest Ag–Bi distance is 3.89 Å.", "The strongest bonds, judged by their lengths, form layers, and the shortest contact between those is Se–Se at 4.09 Å.", "DFT ends in this structure both from the starting structure and from a learned potential's guess. Those two relaxations were in r²SCAN, from whose result r²SCAN0 went on.", "Formation energy: −0.280 eV per atom, from fcc Ag (space group Fm-3m), rhombohedral Bi (space group R-3m), black P (space group Cmce; measured enthalpies usually start from red P or else from white P, which lies higher) and trigonal Se (space group P3_121).", "Magnetism: no moments.", "r²SCAN had relaxed the crystal to 27.20 Å³ per atom.", "Band gap (r²SCAN0): 3.10 eV, indirect, from a point near k = (0.07, 0.17, 0) to Γ. At their nearest, the two edges' k-points lie 0.23 Å⁻¹ apart. The least direct gap is 3.13 eV, at Γ. Spin–orbit coupling, which is left out, may narrow this gap. In our tests on 266 insulators with bismuth, pooled over methods from PBE and r²SCAN to hybrids and G₀W₀, it took 0.45 eV off the gap in the median, and up to 1.7. On this structure r²SCAN's gap is 1.83 eV, and its least direct gap is 1.93 eV. Here k is in the reciprocal axes of the conventional cell. r²SCAN0 is meant for wide gaps. In our tests, those that it put under 5 eV were 0.8 eV too wide on average."]}, "run_times": {"this_calculation": ["r²SCAN single point, 3 runs (20 atoms): from 7 s (16 k-points) to 15 s (25 k-points, spin-polarised) on 4 vCPUs (AMD EPYC), summing to 36 s.", "r²SCAN single point (20 atoms, 98 k-points): 21 s on 16 vCPUs (Intel Xeon).", "r²SCAN relaxation, 4 runs (20 atoms): from 6 s (16 k-points, 3 steps) to 24 s (25 k-points, 7 steps) on 16 vCPUs, summing to 54 s.", "r²SCAN0 relaxation (20 atoms, 16 k-points, 7 steps): 3.6 min on 16 vCPUs (Intel Xeon).", "r²SCAN single point with band energies, 4 runs (20 atoms, 25 k-points): from 8 s (bands at 33 k-points) to 17 s (bands at 42 k-points) on 16 vCPUs, summing to 46 s.", "r²SCAN single point with band energies (20 atoms, 25 k-points, bands at 10 k-points): 13 s on 4 vCPUs (AMD EPYC).", "r²SCAN0 single point with band energies (20 atoms, 25 k-points, bands at 3 k-points): 85 s on 16 vCPUs (Intel Xeon).", "Together these used 1.9 vCPU-hours."]}}